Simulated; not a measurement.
{"formula": "Mg2FeIrP2", "space_group": "Ibam", "property": "relaxed structure and formation energy", "method": {"name": "r²SCAN", "program": "dft", "known_error": "On magnetic metals in our tests, it missed measured formation enthalpies by 0.08 eV per atom and volumes by 2% on average. Its competing phases and elements may have used any of our builds. Put on one zero, their energies agreed within 0.13 meV per atom in nine of ten, but about one magnetic run in fifty ended in another state."}, "notes": ["A learned potential took the relaxation's first steps, and DFT finished it. No distortion of lower symmetry was looked for, except any that an order of spins or orbitals brings, so the crystal may be unstable against one.", "The values with spin–orbit coupling rest on a further run, with no atom moved and the spins started along c. All the others leave it out.", "The hull is built from a list of measured and predicted phases of these elements, in the same method. Most of those were relaxed by a learned potential and then loosely by DFT, which in a few left the potential's cell as it was.", "In our tests the cohesive energies of 22 transition metals missed by 0.4 eV per atom on average, and a compound carries its elements' errors in proportion.", "The states at the Fermi level are averaged over about 0.1 eV.", "Our list of phases has no other structure of this formula, so none was compared.", "r²SCAN puts the magnetic metals Cr, Fe and Co too low in energy beside many of their compounds, so one that has been made can seem unstable, most of all where that element is among its competing phases. In our tests, the formation energies of CoSb, Co₂P, Zr₂Co, HfCo₂, FeGe, FeSi and Cr₃Si lay about 0.1 to 0.2 eV per atom above measured ones, but those of Pt's alloys with Cr or Fe (CrPt₃, FePt, FePt₃ and Fe₃Pt) lay about as far below.", "r²SCAN can give a metal moments that are too large, or that the real one lacks, and can choose the wrong order."], "structure": {"cell": {"a": 5.522, "b": 11.741, "c": 5.544}, "sites": [["Mg", "8j", 0.2473, 0.3341, 0], ["Fe", "4a", 0, 0, 0.25], ["Ir", "4b", 0.5, 0, 0.25], ["P", "8j", 0.2249, 0.1128, 0]], "relaxed_in": "r²SCAN", "before_relaxation": {"source": "a calculated one from the Alexandria database", "space_group": "Ibam", "cell": {"a": 5.533, "b": 11.828, "c": 5.534}, "sites": [["Mg", "8j", 0.2475, 0.3323, 0], ["Fe", "4a", 0, 0, 0.25], ["Ir", "4b", 0.5, 0, 0.25], ["P", "8j", 0.2223, 0.1108, 0]]}}, "values": {"formation_energy_eV_per_atom": -0.509, "energy_above_hull_meV_per_atom": 148, "cohesive_energy_eV_per_atom": 4.17, "band_gap_eV": 0.0, "states_at_fermi_level_per_eV_per_atom": 0.35, "unenhanced_sommerfeld_coefficient_mJ_per_K2_per_mol_of_atoms": 0.83, "density_g_per_cm3": 6.63, "volume_Å3_per_atom": 14.98, "magnetic_order": "antiferromagnetic", "kind_of_order_is_decided_in_this_method": true, "net_moment_μB_per_formula_unit": 0.0, "formation_energy_with_spin_orbit_eV_per_atom": -0.501, "band_gap_with_spin_orbit_eV": 0.0, "states_at_fermi_level_with_spin_orbit_per_eV_per_atom": 0.35, "dimensions_of_bonding": 3, "is_polar": false, "nearest_neighbours_Å": {"Fe–P": 2.28, "Ir–P": 2.45, "Mg–P": 2.6}, "neighbours": {"Mg": "5 P at 2.60 to 2.95 Å, 2 Ir at 2.75 Å and 2 Fe at 2.77 Å [1 more P at 3.28 Å]", "Fe": "4 P at 2.28 Å, 2 Ir at 2.76 Å, 4 Mg at 2.77 Å and 2 Fe at 2.77 Å [FeP₄ tetrahedron, angles 105 to 114°]", "Ir": "4 P at 2.45 Å, 4 Mg at 2.75 Å, 2 Fe at 2.76 Å and 2 Ir at 2.77 Å [IrP₄ tetrahedron, angles 103 to 114°]", "P": "2 Fe at 2.28 Å, 2 Ir at 2.45 Å and 5 Mg at 2.60 to 2.95 Å"}, "shortest_distances_of_other_pairs_Å": {"Mg–Mg": 3.39}, "lowest_mixture_of_other_formulas": [{"formula": "Mg3P2", "space_group": "Ia-3", "share_of_atoms": 0.486, "formation_energy_eV_per_atom": -0.824, "structure_is_from": "the Materials Project"}, {"formula": "Fe3Ir", "space_group": "P4/mmm", "share_of_atoms": 0.222, "formation_energy_eV_per_atom": -0.164, "structure_is_by_analogy": true}, {"formula": "Mg4Ir7P6", "space_group": "Im-3m", "share_of_atoms": 0.177, "formation_energy_eV_per_atom": -0.708, "structure_is_by_analogy": true}, {"formula": "IrP2", "space_group": "P2_1/c", "share_of_atoms": 0.115, "formation_energy_eV_per_atom": -0.829, "structure_is_from": "the Materials Project"}], "energy_above_that_mixture_meV_per_atom": 148}, "notes_on_the_results": {"notes": ["Through its 5 P, Mg shares edges with 8 Mg, 2 Fe and 2 Ir, and corners with 4 Mg (Mg–P–Mg 154°), 6 Fe and 6 Ir. Through its 4 P, Fe shares edges with 4 Mg, 2 Fe and 2 Ir, and corners with 12 Mg and 4 Ir. Through its 4 P, Ir shares edges with 4 Mg, 2 Fe and 2 Ir, and corners with 12 Mg and 4 Fe.", "The formation energy is relative to hcp Mg, ferromagnetic bcc Fe, fcc Ir and black P (measured enthalpies usually start from red P or else from white P, which lies higher)."]}, "run_times": {"relaxation_and_ground_state": ["The learned potential PET-OMat, first guess at the structure, which DFT may not use (12 atoms): 7 s on 4 vCPUs (Intel Xeon).", "r²SCAN single point, 3 runs (12 atoms): from 17 s (245 k-points, light settings) to 30 s (48 k-points, spin-polarised) on 4 vCPUs (Intel Xeon), summing to 64 s.", "r²SCAN single point, 19 runs: from 6 s (12 atoms, 256 k-points, spin-polarised, light settings) to 51 s (24 atoms, 128 k-points, spin-polarised, light settings) on 16 vCPUs, summing to 7.2 min.", "r²SCAN relaxation, 6 runs (spin-polarised): from 15 s (12 atoms, 200 k-points, 7 steps) to 96 s (24 atoms, 120 k-points, 7 steps) on 16 vCPUs, summing to 4.4 min.", "r²SCAN single point with band energies (24 atoms, 288 k-points, bands at 183 k-points, spin-polarised): 90 s on 16 vCPUs (AMD EPYC).", "r²SCAN single point with density of states (24 atoms, 64 k-points, 512-point k-mesh for the density of states, spin-polarised): 35 s on 16 vCPUs (AMD EPYC).", "r²SCAN+SOC single point with density of states (24 atoms, 64 k-points, 512-point k-mesh for the density of states): 2.4 min on 16 vCPUs (AMD EPYC).", "Together these used 4.4 vCPU-hours."]}}